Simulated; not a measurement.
{"material": "amorphous Sn₅₅Zn₄₅ oxide", "nominal_atomic_percent": {"O": 60.78, "Sn": 21.57, "Zn": 17.65}, "how_its_cells_were_made": "The learned potential PET-MAD-S 1.6 cooled 6 melts of about 102 atoms (starting temperature 3200 to 3400 K) at 70 to 220 K/ps, with its pressure corrected to DFT's, to 45% of their starting temperature, and then to 300 K in a few ps. VASP, in r²SCAN+rVV10 without spin, then relaxed each glass's atoms and volume at 0 K. Springs kept the hot anions from pairing. So fast a quench leaves more disorder than a real glass has, and the composition may really crystallise or unmix.", "cell": "Number 2 of 6. One cell's values scatter about the glass's.", "atoms_in_the_cell": {"O": 62, "Sn": 22, "Zn": 18}, "structure": {"method": "A learned potential's quench, last relaxed in r²SCAN+rVV10 by our DFT code.", "cubic_cell_side_angstrom": 10.729, "positions_angstrom": {"O": [[7.33, 9.92, 6.86], [9.91, 3.08, 2.03], [2.6, 1.68, 3.66], [4.54, 5.11, 7.33], [8.68, 6.04, 10.31], [7.36, 4.71, 7.08], [7.67, 2.67, 10.01], [7.67, 8.77, 3.69], [9.77, 0.82, 9.68], [2.89, 3.93, 5.52], [4.62, 9.86, 7.74], [4.47, 5.84, 0.51], [4.24, 9.54, 10.55], [4.79, 7.6, 5.87], [4.87, 1.7, 0.41], [6.36, 10.59, 2.05], [2.15, 6.11, 9.92], [1.53, 1.73, 0.98], [0.59, 5.36, 1.21], [0.14, 5.48, 5.1], [5.46, 7.5, 2.84], [9.47, 9.24, 1.5], [6.57, 7.29, 8.25], [1.64, 2.48, 7.19], [6.86, 10.66, 9.48], [7.84, 6.96, 5.65], [10.68, 3.55, 9.67], [3.03, 5.69, 3.34], [7.97, 1.82, 7.35], [3.72, 10.31, 2.22], [3.15, 3.76, 1.5], [8.46, 6.26, 2.21], [5.23, 2.19, 7.27], [6.03, 5.41, 4.45], [2.24, 10.27, 6.06], [2.59, 1.18, 9.31], [9.85, 3.45, 6.54], [1.15, 3.81, 3.49], [0.27, 7.85, 10.71], [3.21, 3.81, 9.19], [0.19, 7.22, 3.14], [2.64, 7.79, 1.39], [2.6, 8.41, 4.18], [9.07, 10.69, 4.59], [10.07, 6.29, 7.96], [1.72, 9.07, 8.36], [10.39, 0.49, 7.19], [5.07, 2.91, 3.63], [2.05, 7.06, 6.62], [6.57, 8.31, 0.25], [8.48, 1.08, 1.37], [3.98, 7.61, 8.85], [7.4, 1.88, 4.14], [9.26, 8.93, 8.78], [8.66, 4.55, 4.13], [10.44, 8.56, 5.8], [5.87, 4.41, 9.59], [0.09, 1.79, 4.71], [6.7, 3.77, 1.59], [4.78, 10.66, 4.84], [0.93, 10.36, 3.16], [1.55, 9.91, 0.34]], "Sn": [[7.26, 6.86, 3.67], [8.36, 10.4, 2.78], [0.76, 8.69, 1.89], [2.91, 10.45, 4.11], [3.26, 3.66, 3.53], [2.26, 8.17, 10.08], [2.58, 5.73, 1.32], [0.84, 3.52, 5.56], [3.11, 0.54, 0.41], [1.02, 7.28, 4.94], [4.15, 5.61, 9.28], [5.74, 8.92, 9.15], [10.17, 5.04, 2.82], [3.52, 3.22, 7.32], [6.93, 3.72, 3.56], [6.78, 1.17, 0.35], [6.1, 6.21, 6.54], [3.29, 8.59, 6.94], [5.14, 8.95, 1.58], [0.7, 1.88, 2.78], [8.59, 0.03, 8.18], [6.78, 3.18, 8.21]], "Zn": [[5.66, 1.05, 3.62], [8.43, 7.06, 8.66], [4.08, 7.06, 4.14], [7.48, 4.72, 0.13], [4.92, 3.73, 0.71], [0.15, 10.52, 5.39], [1.58, 0.39, 7.87], [10.34, 2.41, 8.13], [5.7, 0.24, 6.53], [10.68, 5.6, 9.9], [8.85, 1.86, 5.48], [8.41, 8.95, 5.57], [9.62, 2.41, 0.2], [0.1, 8.05, 7.7], [10.3, 9.8, 10.31], [9.22, 5.35, 6.39], [1.72, 2.88, 10.06], [8.49, 7.6, 0.74]]}}, "density": {"method": "The volume that VASP's r²SCAN+rVV10 gave after the learned potential's quench.", "known_error": "It was 4% from the measured density (root mean square) in 45 oxide glasses and dense films.", "g_per_cm3": 6.43}, "thermal_conductivity": {"method": "Calculated by the harmonic theory of Allen and Feldman, in r²SCAN+rVV10 without spin, by our plane-wave PAW DFT code. That relaxed the cell's atoms again at its volume, to 0.003 eV/Å, and found its force constants by perturbation theory, at 500 eV and Γ. They were interpolated to 4×4×4 wavevectors, with the long-ranged forces of the Born charges. A mode's diffusivity sums its couplings to the others by the heat flux, and we gave that sum's delta function a Gaussian's standard deviation of 1 meV, which is four spacings of the lower half of the modes. The modes have Bose–Einstein statistics, and the structure is frozen at every temperature. Anharmonicity, the long free paths of sound waves, any electrons' heat and a film's interfaces are left out.", "known_error": "It usually reads low, and it failed its check on films. For about 55 bulk oxide glasses at room temperature, it gave a median 0.8 of the measured value, and 0.65 to 1.1 for eight in ten. About a quarter of those were measured as diffusivities, which we multiplied by our own heat capacities. For 19 oxide and nitride films the median was 0.8 too, but that range was 0.5 to 1.6, and it predicted the changes between one laboratory's films no better than assuming none. In–Zn and In–Ga–Zn oxides read 0.45 to 0.75, and no oxide of Hf or Zr could be checked. Other temperatures are nearly unchecked, and the cold values can be much lower still, as Si₃N₄'s was at 100 K.", "at_300_k_w_per_m_k": 0.892, "along_x_y_and_z_at_300_k_w_per_m_k": [0.902, 0.859, 0.914], "by_temperature_w_per_m_k": {"100 K": 0.496, "150 K": 0.654, "200 K": 0.763, "250 K": 0.839, "300 K": 0.892, "400 K": 0.956, "500 K": 0.991, "600 K": 1.01}}, "dielectric_response": {"method": "Perturbation theory in r²SCAN+rVV10 by our DFT code, on a shifted 2×2×2 mesh, with the ions' part from the harmonic modes at Γ. One soft mode can dominate that part in a cell.", "known_error": "These weren't themselves checked against measurements. In 356 oxide cells both constants were a median 2% above those of a method in VASP, whose static constant erred by about 25% against measured oxides. That one was 1.6 to 1.8 times too high for five of nine films with much La or Zr, and only 0.4 to 0.6 of the four highest measured constants, those of Nb₂O₅, SrTa₂O₆, LaLuO₃ and a bismuth borate.", "electronic_dielectric_constant": 4.44, "static_dielectric_constant": 18.4, "mean_born_charges_e": {"O": -2.09, "Sn": 4.03, "Zn": 2.27}}, "notes_on_the_results": {"remarks": ["1 of the 6 melts showed Bragg peaks at first, and ended amorphous only when cooled again, faster."]}, "run_times": ["r²SCAN+rVV10 relaxation, perturbation theory with a field and Allen–Feldman sums in our DFT code (102 atoms): 680 s on 16 vCPUs (AMD EPYC)."]}